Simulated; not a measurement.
{"series": "The Ga–Mg system: Hall coefficients", "what_changes": "the structure, and the share of Mg where the formulas differ", "about": "These values are gathered from the members' own records, and the series may have further members that aren't given here. A pair of members is compared in the methods that have both. The methods disagree on it if two put it in opposite orders, each by more than any stated margin, and it's otherwise too close to tell if one is within that margin. Signs are counted likewise. A percentage is null where the mean size is within the margin. Agreement between methods doesn't show that they're right.", "quantities": [{"quantity": "the mean weak-field Hall coefficient at 295 K, for equal mean free paths, in 1e-10 m³/C", "methods_and_checks": ["Plane-wave PAW DFT, on perfect crystals at zero pressure, some of which may really be disordered, or stable only at another pressure or temperature. The main method is r²SCAN. Every method takes the main one's 0 K lattice. The transport is semiclassical, and the scattering isn't calculated: all states are assumed to have equal paths. The mean is a third of the Hall tensor's trace, and is negative for electrons. Our Hall coefficients missed their lab check, which was fixed beforehand for equal paths. In 15 nonmagnetic compounds at room temperature, two of them silicides and none an aluminide, the main method's differed from the measured ones by a median 59%, with one sign wrong, and 5 of 14 elements' signs were wrong too. For equal times the compounds' differed by 57%, with no sign wrong. With the phonons' own scattering they differed by 39%, with no sign wrong, in the 14 that gave a value. Most of the measurements are of films or were read off figures, and three doubtful ones were left out. Other studies of three of our worst misses, which we looked for only afterwards, differ from those used by up to tenfold and lie nearer to ours, so these figures may overstate our errors up to twofold."], "members": [{"member": "Mg2Ga5 (I4/mmm)", "note": "For a field along at least one axis, the Hall coefficient's sign depends on the scattering.", "r²SCAN": 3.04, "PBEsol": 3.03, "LAK": 3.05, "HSE06": 2.86, "r²SCAN with spin–orbit coupling": 2.96}, {"member": "MgGa2 (P6_3/mmc)", "r²SCAN": -4.55, "PBEsol": -3.31, "LAK": -4.43, "HSE06": -4.18, "r²SCAN with spin–orbit coupling": -4.66}, {"member": "MgGa2 (Pbam)", "note": "In r²SCAN its ρλ differs 2.7-fold between directions, so a polycrystal's Hall coefficient can lie far from this mean.", "r²SCAN": 3.05, "PBEsol": 2.73, "LAK": 2.65, "HSE06": 2.5, "r²SCAN with spin–orbit coupling": 3.03}, {"member": "MgGa (I4_1/a)", "note": "In HSE06 the program warned of a possible lower state, with a gap or unpaired spins, though true metals can get that warning too. None was searched for.", "r²SCAN": 2.04, "PBEsol": 1.4, "LAK": 1.75, "HSE06": 2.05, "r²SCAN with spin–orbit coupling": 1.85}, {"member": "Mg2Ga (P-62c)", "note": "In r²SCAN its bands' parts of the mean Hall coefficient for equal paths nearly cancel, so unequal scattering could change even its sign.", "r²SCAN": 0.987, "PBEsol": 0.901, "LAK": 1.46, "HSE06": 0.687, "r²SCAN with spin–orbit coupling": 0.884}, {"member": "Mg5Ga2 (Ibam)", "note": "The mean Hall coefficient's sign depends on the scattering: r²SCAN's for equal paths is the opposite of that for equal times, and so may be wrong. In r²SCAN its bands' parts of the mean Hall coefficient for equal paths nearly cancel, so unequal scattering could change even its sign.", "r²SCAN": 0.041, "PBEsol": -0.196, "LAK": 0.044, "HSE06": -0.088, "r²SCAN with spin–orbit coupling": -0.185}], "agreement": {"margin": 0.05, "all methods": {"on_each_member's_sign": {"agree": 5, "disagree": 0, "too_close_to_tell": 1}, "on_each_pair's_order": {"agree": 14, "disagree": 1}}, "PBEsol against r²SCAN": {"on_each_member's_sign": {"agree": 5, "disagree": 0, "too_close_to_tell": 1}, "on_each_pair's_order": {"agree": 14, "disagree": 0, "too_close_to_tell": 1}, "mean_difference": -0.00883, "mean_absolute_difference_as_percent_of_the_mean_size": 18.5, "mean_absolute_difference_in_changes_between_members_as_percent_of_their_mean_size": 21.8}, "LAK against r²SCAN": {"on_each_member's_sign": {"agree": 5, "disagree": 0, "too_close_to_tell": 1}, "on_each_pair's_order": {"agree": 14, "disagree": 0, "too_close_to_tell": 1}, "mean_difference": -0.014, "mean_absolute_difference_as_percent_of_the_mean_size": 9.5, "mean_absolute_difference_in_changes_between_members_as_percent_of_their_mean_size": 11.7}, "HSE06 against r²SCAN": {"on_each_member's_sign": {"agree": 5, "disagree": 0, "too_close_to_tell": 1}, "on_each_pair's_order": {"agree": 14, "disagree": 0, "too_close_to_tell": 1}, "mean_difference": -0.13, "mean_absolute_difference_as_percent_of_the_mean_size": 11.2, "mean_absolute_difference_in_changes_between_members_as_percent_of_their_mean_size": 11.6}, "r²SCAN with spin–orbit coupling against r²SCAN": {"on_each_member's_sign": {"agree": 5, "disagree": 0, "too_close_to_tell": 1}, "on_each_pair's_order": {"agree": 14, "disagree": 0, "too_close_to_tell": 1}, "mean_difference": -0.122, "mean_absolute_difference_as_percent_of_the_mean_size": 5.3, "mean_absolute_difference_in_changes_between_members_as_percent_of_their_mean_size": 2.8}}}, {"quantity": "the mean weak-field Hall coefficient at 295 K, for equal relaxation times, in 1e-10 m³/C", "methods_and_checks": ["Plane-wave PAW DFT, on perfect crystals at zero pressure, some of which may really be disordered, or stable only at another pressure or temperature. The main method is r²SCAN. Every method takes the main one's 0 K lattice. The transport is semiclassical, and the scattering isn't calculated: all states are assumed to have equal times. The mean is a third of the Hall tensor's trace, and is negative for electrons. Our Hall coefficients missed their lab check, which was fixed beforehand for equal paths. In 15 nonmagnetic compounds at room temperature, two of them silicides and none an aluminide, the main method's differed from the measured ones by a median 59%, with one sign wrong, and 5 of 14 elements' signs were wrong too. For equal times the compounds' differed by 57%, with no sign wrong. With the phonons' own scattering they differed by 39%, with no sign wrong, in the 14 that gave a value. Most of the measurements are of films or were read off figures, and three doubtful ones were left out. Other studies of three of our worst misses, which we looked for only afterwards, differ from those used by up to tenfold and lie nearer to ours, so these figures may overstate our errors up to twofold."], "members": [{"member": "Mg2Ga5 (I4/mmm)", "note": "For a field along at least one axis, the Hall coefficient's sign depends on the scattering.", "r²SCAN": 4.18, "PBEsol": 3.48, "LAK": 4.24, "HSE06": 3.97, "r²SCAN with spin–orbit coupling": 4.19}, {"member": "MgGa2 (P6_3/mmc)", "r²SCAN": -2.35, "PBEsol": -2.69, "LAK": -1.96, "HSE06": -2.36, "r²SCAN with spin–orbit coupling": -2.51}, {"member": "MgGa2 (Pbam)", "note": "In r²SCAN its ρλ differs 2.7-fold between directions, so a polycrystal's Hall coefficient can lie far from this mean.", "r²SCAN": 3.23, "PBEsol": 2.12, "LAK": 3.1, "HSE06": 2.7, "r²SCAN with spin–orbit coupling": 3.19}, {"member": "MgGa (I4_1/a)", "note": "In HSE06 the program warned of a possible lower state, with a gap or unpaired spins, though true metals can get that warning too. None was searched for.", "r²SCAN": 0.684, "PBEsol": 0.228, "LAK": 0.568, "HSE06": 0.288, "r²SCAN with spin–orbit coupling": 0.528}, {"member": "Mg2Ga (P-62c)", "note": "In r²SCAN its bands' parts of the mean Hall coefficient for equal paths nearly cancel, so unequal scattering could change even its sign.", "r²SCAN": 2.7, "PBEsol": 1.53, "LAK": 2.77, "HSE06": 3.37, "r²SCAN with spin–orbit coupling": 2.42}, {"member": "Mg5Ga2 (Ibam)", "note": "The mean Hall coefficient's sign depends on the scattering: r²SCAN's for equal paths is the opposite of that for equal times, and so may be wrong. In r²SCAN its bands' parts of the mean Hall coefficient for equal paths nearly cancel, so unequal scattering could change even its sign.", "r²SCAN": -0.791, "PBEsol": -0.825, "LAK": -0.546, "HSE06": -1.14, "r²SCAN with spin–orbit coupling": -0.888}], "agreement": {"margin": 0.05, "all methods": {"on_each_member's_sign": {"agree": 6, "disagree": 0}, "on_each_pair's_order": {"agree": 14, "disagree": 1}}, "PBEsol against r²SCAN": {"on_each_member's_sign": {"agree": 6, "disagree": 0}, "on_each_pair's_order": {"agree": 15, "disagree": 0}, "mean_difference": -0.635, "mean_absolute_difference_as_percent_of_the_mean_size": 27.3, "mean_absolute_difference_in_changes_between_members_as_percent_of_their_mean_size": 17.6}, "LAK against r²SCAN": {"on_each_member's_sign": {"agree": 6, "disagree": 0}, "on_each_pair's_order": {"agree": 15, "disagree": 0}, "mean_difference": 0.0865, "mean_absolute_difference_as_percent_of_the_mean_size": 7.3, "mean_absolute_difference_in_changes_between_members_as_percent_of_their_mean_size": 7.9}, "HSE06 against r²SCAN": {"on_each_member's_sign": {"agree": 6, "disagree": 0}, "on_each_pair's_order": {"agree": 14, "disagree": 1}, "mean_difference": -0.137, "mean_absolute_difference_as_percent_of_the_mean_size": 15.5, "mean_absolute_difference_in_changes_between_members_as_percent_of_their_mean_size": 15.6}, "r²SCAN with spin–orbit coupling against r²SCAN": {"on_each_member's_sign": {"agree": 6, "disagree": 0}, "on_each_pair's_order": {"agree": 15, "disagree": 0}, "mean_difference": -0.12, "mean_absolute_difference_as_percent_of_the_mean_size": 5.3, "mean_absolute_difference_in_changes_between_members_as_percent_of_their_mean_size": 4.0}}}, {"quantity": "the transverse magnetoresistance at 295 K, in 10 T and for a path of 10 nm, in %", "methods_and_checks": ["Plane-wave PAW DFT, on perfect crystals at zero pressure, some of which may really be disordered, or stable only at another pressure or temperature. The main method is r²SCAN. Every method takes the main one's 0 K lattice. The transport is semiclassical, and the scattering isn't calculated: all states are assumed to have equal paths. It's a mean over three axes at right angles, and has no lab check."], "members": [{"member": "Mg2Ga5 (I4/mmm)", "r²SCAN": 3.4, "PBEsol": 3.8, "LAK": 3.2, "HSE06": 3.2, "r²SCAN with spin–orbit coupling": 3.2}, {"member": "MgGa2 (P6_3/mmc)", "r²SCAN": 2.1, "PBEsol": 2.3, "LAK": 2.0, "HSE06": 2.1, "r²SCAN with spin–orbit coupling": 2.0}, {"member": "MgGa2 (Pbam)", "r²SCAN": 3.4, "PBEsol": 4.9, "LAK": 3.4, "HSE06": 3.6, "r²SCAN with spin–orbit coupling": 4.7}, {"member": "MgGa (I4_1/a)", "note": "In HSE06 the program warned of a possible lower state, with a gap or unpaired spins, though true metals can get that warning too. None was searched for.", "r²SCAN": 3.5, "PBEsol": 4.1, "LAK": 3.5, "HSE06": 3.5, "r²SCAN with spin–orbit coupling": 3.4}, {"member": "Mg2Ga (P-62c)", "r²SCAN": 5.7, "PBEsol": 6.1, "LAK": 5.6, "HSE06": 6.0, "r²SCAN with spin–orbit coupling": 5.6}, {"member": "Mg5Ga2 (Ibam)", "r²SCAN": 4.1, "PBEsol": 4.7, "LAK": 4.3, "HSE06": 3.9, "r²SCAN with spin–orbit coupling": 3.9}], "agreement": {"margin": 0.01, "all methods": {"on_each_member's_sign": {"agree": 6, "disagree": 0}, "on_each_pair's_order": {"agree": 12, "disagree": 2, "too_close_to_tell": 1}}, "PBEsol against r²SCAN": {"on_each_member's_sign": {"agree": 6, "disagree": 0}, "on_each_pair's_order": {"agree": 12, "disagree": 2, "too_close_to_tell": 1}, "mean_difference": 0.617, "mean_absolute_difference_as_percent_of_the_mean_size": 16.7, "mean_absolute_difference_in_changes_between_members_as_percent_of_their_mean_size": 36.1}, "LAK against r²SCAN": {"on_each_member's_sign": {"agree": 6, "disagree": 0}, "on_each_pair's_order": {"agree": 14, "disagree": 0, "too_close_to_tell": 1}, "mean_difference": -0.0333, "mean_absolute_difference_as_percent_of_the_mean_size": 2.7, "mean_absolute_difference_in_changes_between_members_as_percent_of_their_mean_size": 11.9}, "HSE06 against r²SCAN": {"on_each_member's_sign": {"agree": 6, "disagree": 0}, "on_each_pair's_order": {"agree": 13, "disagree": 1, "too_close_to_tell": 1}, "mean_difference": 0.0167, "mean_absolute_difference_as_percent_of_the_mean_size": 4.1, "mean_absolute_difference_in_changes_between_members_as_percent_of_their_mean_size": 18.3}, "r²SCAN with spin–orbit coupling against r²SCAN": {"on_each_member's_sign": {"agree": 6, "disagree": 0}, "on_each_pair's_order": {"agree": 12, "disagree": 2, "too_close_to_tell": 1}, "mean_difference": 0.1, "mean_absolute_difference_as_percent_of_the_mean_size": 9.0, "mean_absolute_difference_in_changes_between_members_as_percent_of_their_mean_size": 38.6}}}]}